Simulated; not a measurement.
{"formula": "CaFeAsF", "space_group": "P4/nmm", "property": "relaxed structure and formation energy", "method": {"name": "r²SCAN", "program": "dft", "known_error": "On compounds other than oxides and halides in our tests, it missed measured formation enthalpies by 0.06 eV per atom and volumes by 1.6% on average. Its competing phases and elements may have used any of our builds. Put on one zero, their energies agreed within 0.13 meV per atom in nine of ten, but about one magnetic run in fifty ended in another state."}, "notes": ["A learned potential took the relaxation's first steps, and DFT finished it. No distortion of lower symmetry was looked for, except any that an order of spins or orbitals brings, so the crystal may be unstable against one.", "The hull is built from a list of measured and predicted phases of these elements, in the same method. Most of those were relaxed by a learned potential and then loosely by DFT, which in a few left the potential's cell as it was.", "In our tests the cohesive energies of 22 transition metals missed by 0.4 eV per atom on average, and a compound carries its elements' errors in proportion.", "Our list of phases has no other structure of this formula, so none was compared.", "Its gap is called direct or indirect in the zone of the magnetic cell, which is twice as large as the crystal's primitive cell and folds its bands.", "In square sheets of Fe in tetrahedra, r²SCAN gives moments that are too large, and often a gap. Real crystals with such sheets are mostly metals, with smaller moments or, as in FeSe and LiFeAs, no magnetic order.", "r²SCAN can choose the wrong magnetic order, or give one to a crystal that really has none."], "caution": "Some of these results are doubtful; see the notes after them.", "values": {"formation_energy_eV_per_atom": -2.008, "energy_above_hull_meV_per_atom": 0, "cohesive_energy_eV_per_atom": 4.63, "band_gap_eV": 0.35, "gap_is_direct": true, "least_direct_gap_eV": 0.35, "density_g_per_cm3": 4.79, "volume_Å3_per_atom": 16.44, "magnetic_order": "antiferromagnetic", "kind_of_order_is_decided_in_this_method": true, "net_moment_μB_per_formula_unit": 0.0, "dimensions_of_bonding": 3, "is_polar": false, "nearest_neighbours_Å": {"Ca–F": 2.34, "Fe–As": 2.43}, "neighbours": {"Ca": "4 F at 2.34 Å and 4 As at 3.18 Å [CaF₄As₄ square antiprism]", "Fe": "4 As at 2.43 Å and 4 Fe at 2.77 Å [FeAs₄ tetrahedron]", "As": "4 Fe at 2.43 Å and 4 Ca at 3.18 Å", "F": "4 Ca at 2.34 Å"}, "shortest_distances_of_other_pairs_Å": {"Ca–Fe": 3.59, "Ca–Ca": 3.78}, "lowest_mixture_of_other_formulas": [{"formula": "CaFeAs2", "space_group": "P2_1/m", "share_of_atoms": 0.462, "formation_energy_eV_per_atom": -0.736, "structure_is_from": "our own calculations"}, {"formula": "CaF2", "space_group": "Fm-3m", "share_of_atoms": 0.375, "formation_energy_eV_per_atom": -4.245, "structure_is_from": "the Materials Project"}, {"formula": "Fe14As", "space_group": "P-1", "share_of_atoms": 0.144, "formation_energy_eV_per_atom": -0.029, "structure_is_from": "our own calculations"}, {"formula": "CaAs", "space_group": "P-62m", "share_of_atoms": 0.019, "formation_energy_eV_per_atom": -1.288, "structure_is_from": "the Materials Project"}], "energy_above_that_mixture_meV_per_atom": -48}, "measured": ["The measured magnetic order is antiferromagnetic, in a stripe pattern, at low temperature (quoted by Mishra et al., arXiv:1105.1649, 2011).", "The measured ordered moment of its Fe atoms is 0.49 μB, in the slightly orthorhombic low-temperature phase, by neutron diffraction, on a powder (quoted by Terashima et al., arXiv:1710.03938, 2017).", "The measured Néel temperature is about 114 K (quoted by Mishra et al., arXiv:1105.1649, 2011).", "A real order can be non-collinear, or repeat over a longer distance than any of the few arrangements that are calculated.", "An ordered moment that is measured by neutrons includes the orbital part, and in an antiferromagnet is lowered by zero-point fluctuations of the spins, while a calculated one is the spin within a sphere.", "Measured: density 4.89 g/cm³ (ZrCuSiAs type, single crystal, X-ray density)."], "structure": {"origin_choice": 2, "cell": {"a": 3.915, "c": 8.583}, "sites": [["Ca", "2c", 0.25, 0.25, 0.3502], ["Fe", "2a", 0.75, 0.25, 0], ["As", "2c", 0.25, 0.25, 0.8314], ["F", "2b", 0.75, 0.25, 0.5]], "relaxed_in": "r²SCAN", "before_relaxation": {"source": "a calculated one from the Open Quantum Materials Database", "space_group": "P4/nmm", "origin_choice": 2, "cell": {"a": 3.855, "c": 8.244}, "sites": [["Ca", "2c", 0.25, 0.25, 0.3408], ["Fe", "2a", 0.75, 0.25, 0], ["As", "2c", 0.25, 0.25, 0.8442], ["F", "2b", 0.75, 0.25, 0.5]]}}, "notes_on_the_results": {"notes": ["Through its 4 As and 4 F, Ca shares faces with 4 Ca, edges with 4 Ca and 4 Fe, and corners with 4 Ca and 8 Fe. Through its 4 As, Fe shares edges with 4 Ca and 4 Fe, and corners with 8 Ca and 4 Fe (Fe–As–Fe 107°).", "The formation energy is relative to fcc Ca, ferromagnetic bcc Fe, black As (not its usual form) and F₂ molecules.", "The relaxed crystal is itself among the listed phases, one from the Materials Project, and the Materials Project or the COD lists a sample in its space group.", "In its magnetic order, a distortion strains the crystal by up to 1.5%, which is averaged out in the structure that is given."]}, "run_times": {"relaxation_and_ground_state": ["The learned potential PET-OMat, first guess at the structure, which DFT may not use (8 atoms): 6 s on 4 vCPUs (AMD EPYC).", "r²SCAN single point, 18 runs: from 9 s (8 atoms, 294 k-points, light settings) to 53 s (8 atoms, 294 k-points, spin-polarised, light settings) on 4 vCPUs (AMD EPYC), summing to 5.8 min.", "r²SCAN single point, 19 runs (spin-polarised): from 7 s (16 atoms, 128 k-points, light settings) to 76 s (32 atoms, 216 k-points, light settings) on 16 vCPUs (AMD EPYC), summing to 6.6 min.", "r²SCAN relaxation, 10 runs (spin-polarised): from 16 s (8 atoms, 294 k-points, 7 steps) to 2.5 min (32 atoms, 90 k-points, 9 steps) on 16 vCPUs (AMD EPYC), summing to 7.5 min.", "r²SCAN single point with band energies, 2 runs (16 atoms, 147 k-points, spin-polarised): 16 s (bands at 22 k-points) and 29 s (bands at 93 k-points) on 16 vCPUs (AMD EPYC).", "Together these used 4.3 vCPU-hours."]}}